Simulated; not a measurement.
{"formula": "K3NaNp2Te6", "space_group": "C2/m", "property": "magnetic ground state among collinear orders", "method": {"name": "r²SCAN+rVV10", "program": "dft", "known_error": "On compounds of Ce, Yb and the actinides in our tests, it told rightly whether a magnet has a net moment or is an antiferromagnet in 29 of 41, and gave moments to 30 of 43 that have no magnetic order."}, "notes": ["The moments are spins alone, and a site's is that within a sphere whose radius is about 0.4 of its atom's shortest bond.", "A label such as Te2 counts that element's sites, in the structure's order.", "The values with spin–orbit coupling rest on a further run, with no atom moved and the spins started along c. All the others leave it out. A small change in an actinide's spin doesn't show that the coupling matters little.", "A partly filled 5f shell has several states in r²SCAN, and a calculation can end in one that is up to 0.1 eV per atom above the lowest, with another gap and another ranking of the magnetic orders.", "The moments on neptunium are the spins alone, without the orbital moment, which opposes the spin and is usually as large or larger. The real moments on neptunium, and their order, may be quite different, or they may vanish.", "The fillings of the 5f orbitals in these states weren't compared, so some of the difference between them may not be a coupling of the spins.", "With moments on an open 5f shell, the gap in r²SCAN+rVV10 was typically one to two thirds of HSE06's in our tests, both without spin–orbit coupling, which may narrow them.", "With spin–orbit coupling a gap in r²SCAN+rVV10 is usually too narrow, so it needn't be nearer the real one than the gap without."], "caution": "Some of these results are doubtful; see the notes after them.", "values": {"magnetic_order": "antiferromagnetic", "kind_of_order_is_decided_in_this_method": true, "net_moment_μB_per_formula_unit": 0.0, "site_moments_μB": {"Np": [3.28, -3.28], "Te2": [0.08, -0.08, 0.0]}, "with_spin_orbit": {"sizes_of_spin_moments_μB": {"Np": 3.1}}, "without_it_on_the_same_k_points": {"sizes_of_spin_moments_μB": {"Np": 3.28}}, "list_of_orders": [{"order": "the ground state's order (spins opposed in half of the Np–Np pairs at 4.50 Å, all at 4.54 Å and half at 8.54 Å)", "energy_meV_per_magnetic_atom": -20}, {"order": "spins opposed in none of the Np–Np pairs at 4.50 Å, none at 4.54 Å and all at 8.54 Å", "energy_meV_per_magnetic_atom": -0.3}, {"order": "parallel spins", "energy_meV_per_magnetic_atom": 0}, {"order": "spins opposed in half of the Np–Np pairs at 4.50 Å, none at 4.54 Å and half at 8.54 Å", "energy_meV_per_magnetic_atom": 30}, {"order": "spins opposed in all of the Np–Np pairs at 4.50 Å, none at 4.54 Å and all at 8.54 Å", "energy_meV_per_magnetic_atom": 121}]}, "structure": {"cell": {"a": 7.874, "b": 13.629, "c": 8.445, "beta": 108.02}, "sites": [["K", "2a", 0, 0, 0], ["K", "4g", 0, 0.3417, 0], ["Na", "2d", 0, 0.5, 0.5], ["Np", "4h", 0, 0.1677, 0.5], ["Te", "4i", 0.2186, 0, 0.7088], ["Te", "8j", 0.2476, 0.3237, 0.7132]], "relaxed_in": "r²SCAN+rVV10", "starting_structure": "a calculated one from the Alexandria database"}, "ground_state": {"method": "r²SCAN+rVV10", "program": "dft", "energy_above_hull_meV_per_atom": 0}, "notes_on_the_results": {"notes": ["By their coarse meshes of k-points, the list's energies can be several meV off.", "Spins are opposed in half of the Np–Np pairs at 4.53 Å and in all at 4.57 Å. The spins form (110) layers 2.2 to 4.4 Å apart, two up and two down.", "This is the lowest state found from ten collinear starts. The list's distances and energies, per Np, are from rougher runs with fewer k-points, on the structure relaxed from parallel spins. With the two compared states relaxed and with the full k-points, this state lies 27 meV per Np below parallel spins. The list leaves out further states, from +31 up. In the list, the state at 0 is a metal.", "The ground state's band edges weren't searched for again with spin–orbit coupling, so its gap with that may be too wide."]}}